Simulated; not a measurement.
{"formula": "V2FeCoP2", "space_group": "Pmc2_1", "property": "electric field gradients and quadrupole couplings", "method": {"name": "r²SCAN", "program": "dft", "known_error": "In our tests on 74 crystals, none a known magnet or with a U, 83 quadrupole couplings lay typically 10% from the measured ones, but small ones can be far off, and in four salts with nearly degenerate d orbitals Fe's Mössbauer splittings were mostly 1.6 to 3 times too large."}, "notes": ["The gradients are for atoms at rest. Vzz is the tensor's principal value of largest size. A coupling is the size of eQVzz/h, for the isotope's tabulated quadrupole moment Q (Stone, IAEA, INDC(NDS)-0833, 2021). A site's number counts its element's sites in the structure's order.", "The gradients are those of the magnetic state, whose order, uneven filling of the orbitals or slight distortion can give a site a gradient or an asymmetry that the structure's symmetry forbids. Where it makes a site's atoms differ, the largest is given. An NQR line leaves out the hyperfine field of that order, which would split it.", "The remaining notes are on the crystal's structure and ground state.", "r²SCAN puts the magnetic metals Cr, Fe and Co too low in energy beside many of their compounds, so one that has been made can seem unstable, most of all where that element is among its competing phases.", "r²SCAN can give a metal moments that are too large, or that the real one lacks, and can choose the wrong order."], "caution": "Some of these results are doubtful; see the notes after them.", "structure": {"cell": {"a": 3.492, "b": 6.631, "c": 5.846}, "sites": [["V", "2a", 0, 0.078, 0], ["V", "2b", 0.5, 0.4258, 0.0522], ["Fe", "2a", 0, 0.31, 0.3884], ["Co", "2b", 0.5, 0.1869, 0.6715], ["P", "2a", 0, 0.374, 0.7594], ["P", "2b", 0.5, 0.1276, 0.2961]], "relaxed_in": "r²SCAN", "starting_structure": "a guess, made by putting other elements into another crystal's structure, and relaxing or resizing it with learned potentials"}, "values": {"sites": {"V1": {"Vzz_1e21_V_per_m2": -2.52, "asymmetry": 0.57, "Vzz_axis": "at 12° to its shortest bond (to P)", "isotope": "51V", "quadrupole_coupling_size_MHz": 3.16, "highest_NQR_line_MHz": 0.655}, "V2": {"Vzz_1e21_V_per_m2": -2.08, "asymmetry": 0.5, "Vzz_axis": "towards a neighbouring Co", "isotope": "51V", "quadrupole_coupling_size_MHz": 2.61, "highest_NQR_line_MHz": 0.545}, "Fe": {"Vzz_1e21_V_per_m2": 1.38, "asymmetry": 0.49}, "Co": {"Vzz_1e21_V_per_m2": -1.63, "asymmetry": 0.58, "isotope": "59Co", "quadrupole_coupling_size_MHz": 16.6, "highest_NQR_line_MHz": 3.42}, "P1": {"Vzz_1e21_V_per_m2": -0.52, "asymmetry": 0.59}, "P2": {"Vzz_1e21_V_per_m2": -1.19, "asymmetry": 1.0}}}, "ground_state": {"method": "r²SCAN", "program": "dft", "energy_above_hull_meV_per_atom": 2, "magnetic_order": "antiferromagnetic"}, "notes_on_the_results": {"notes": ["By Löwdin's projections, V1's d orbitals hold 4.07 electrons, and dxy + dx²−y² − (dxz + dyz)/2 − dz² is −0.07, with z along the axis of Vzz; V2's d orbitals hold 4.08 electrons, and dxy + dx²−y² − (dxz + dyz)/2 − dz² is −0.07, with z along the axis of Vzz. These counts move charge from anions to cations, so they compare only between sites with like neighbours, and to about 0.03 electron. A positive imbalance makes Vzz more positive, but uneven p orbitals, which aren't counted, often outweigh it.", "At Fe, Co, P1 and P2, a coarser mesh of k-points may change the gradient by up to a quarter, or by 0.04 × 10²¹ V/m² where it is small.", "Where the asymmetry is near 1, Vzz's sign and axis say little."]}, "run_times": {"this_property": ["r²SCAN single point with electric field gradients, 2 runs (24 atoms, spin-polarised): 2.3 min (336 k-points) and 3.5 min (720 k-points) on 16 vCPUs (AMD EPYC).", "r²SCAN single point (24 atoms, 336 k-points, spin-polarised): 2.4 min on 16 vCPUs (AMD EPYC).", "Together these used 2.2 vCPU-hours."]}}